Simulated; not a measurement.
{"formula": "V3Cr2Fe", "space_group": "P4/mmm", "property": "Bader charges", "method": {"name": "r²SCAN, with Bader's analysis of the density", "program": "our DFT code", "known_error": "In our tests on over 100 crystals, our DFT code's and VASP's mean charges of an element differed by 0.01 e in the median, and by about 0.3 e at most, in perchlorates, where our DFT code's match a calculation with all the electrons."}, "notes": ["Sites are numbered by element in the order of the structure's list, and are given only where an element's atoms differ by 0.05 e or more.", "A Bader charge is not an oxidation state: in a salt it's usually smaller, and in an alloy it also counts how the atoms share the space.", "Our own script averages the atoms' charges, and gives any maximum of the density on a bond between two like atoms of a non-metal or metalloid to those atoms.", "Electrons between the atoms, as in an electride, count as an atom's unless the density has a maximum there.", "The remaining notes are on the crystal's structure and ground state.", "r²SCAN can give a metal moments that are too large, or that the real one lacks, and can choose the wrong order."], "structure": {"cell": {"a": 2.948, "c": 8.744}, "sites": [["V", "1a", 0, 0, 0], ["V", "2g", 0, 0, 0.3338], ["Cr", "2h", 0.5, 0.5, 0.1693], ["Fe", "1d", 0.5, 0.5, 0.5]], "relaxed_in": "r²SCAN", "starting_structure": "a calculated one from the Alexandria database"}, "values": {"mean_charges_e": {"V": 0.57, "Cr": -0.41, "Fe": -0.87}, "charges_of_unlike_sites_e": {"V1": 0.49, "V2": 0.61}, "mean_basin_volumes_Å3": {"V": 11.2, "Cr": 13.8, "Fe": 14.8}}, "ground_state": {"method": "r²SCAN", "program": "our DFT code", "energy_above_hull_meV_per_atom": 0, "magnetic_order": "ferrimagnetic"}, "run_times": {"this_property": ["Our DFT code, r²SCAN single point with Bader charges (6 atoms, 1,152 k-points, spin-polarised): 68 s on 4 vCPUs (AMD EPYC)."]}}